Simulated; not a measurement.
{"material": "amorphous Al₅₈B₂₃Si₁₉ oxide", "family": "silicate glasses and oxynitrides", "design": {"base": "Al", "second": "B", "second_percent": 23, "third": "Si", "third_percent": 19, "fourth": null, "fourth_percent": 0, "nitrogen": 0}, "nominal_atomic_percent": {"Al": 22.35, "B": 8.86, "O": 61.46, "Si": 7.32}, "method": "One cell of this glass, which learned potentials quenched from the melt and DFT then relaxed. One cell's values scatter about the glass's. Springs kept the hot anions from pairing. So fast a quench leaves more disorder than a real glass has, and the composition may really crystallise or unmix. VASP then calculated the cells in r²SCAN+rVV10 at one k-point, without spin. A cell counts as relaxed if no force is over 0.15 eV/Å. A learned potential proposes how the ions follow a strain or a field, and directions in which it slides are pinned. That can leave one cell's modulus a fifth too high. The moduli are Voigt's averages, an upper bound. Neighbours are counted within 1.32 times the cation's usual distance to its three nearest anions, and their means are over the cations. The mean bond length averages each kind of bond's median. The formation energy is from the elements' crystals and molecules, whose runs had their own cutoff and k-meshes, with no correction. The electrons' responses are plain r²SCAN's. The spectrum is of independent electrons on a finer mesh, with the empty bands raised by HSE06's shift. Tauc's line is fitted where α is 30,000 to 200,000 per cm, and no gap is given where it ends well below the cells' lowest transitions. The index is at 633 nm, from ε∞ in a finite field, with that spectrum's dispersion.", "check_against_measurements": {"summary": "Against measurements on dense films and bulk glasses of oxides and oxynitrides, this method's mean error, and its root-mean-square error in a change, were: density 1% low and 5% (45 cases); Young's modulus 18% low and 21% (29 cases); index 1% high and 3% (34 cases); dielectric constant κ 3% low and 37% (76 cases); Tauc gap 13% low and 23% (31 cases, and 1 with no value). Over amorphous materials of all sorts, they were 1% high and 2% for 50 bond lengths, and 1% high and 13% for 53 coordination numbers. No formation energy or thermal conductivity was compared.", "properties": {"density": {"bar": "met", "least_change_taken_as_resolved": "12%"}, "Young's modulus": {"bar": "missed, with an error in a change of 21% (23% among films), against a bar of 11% and 64% for predicting no change", "least_change_taken_as_resolved": "26%"}, "refractive index": {"bar": "missed, with an error in a change of 4.1% among films, against a bar of 3.5% and 19% for predicting no change", "least_change_taken_as_resolved": "7%"}, "dielectric constant κ": {"bar": "missed, with an error in a change of 37% (45% among films), against a bar of 15% and 90% for predicting no change", "least_change_taken_as_resolved": "45%"}, "Tauc gap": {"bar": "missed, with an error in a change of 23%, against a bar of 9% and 39% for predicting no change", "least_change_taken_as_resolved": "26%"}, "mean bond length": {"bar": "missed, with an error in a change of 2.7% among films, against a bar of 2% and 22% for predicting no change", "least_change_taken_as_resolved": "4%"}, "mean coordination number": {"bar": "missed, with an error in a change of 13% (15% among films), against a bar of 10% and 69% for predicting no change", "least_change_taken_as_resolved": "17%"}}}, "atoms_in_the_cell": {"Al": 23, "B": 9, "O": 64, "Si": 8}, "density_g_per_cm3": 2.614, "youngs_modulus_gpa": 92.803, "mean_coordination": 4.05, "mean_bond_length_angstrom": 1.693, "formation_energy_ev_per_atom": -2.98, "static_dielectric_constant": 5.585, "refractive_index": 1.574, "tauc_gap_ev": 6.377, "bulk_modulus_gpa": 69.237, "shear_modulus_gpa": 36.347, "electronic_dielectric_constant": 2.447, "hse06_gap_between_levels_at_gamma_ev": 5.338, "failures": [], "structure_from_the_learned_potential": {"cubic_cell_side_angstrom": 10.799, "positions_angstrom": {"Al": [[9.177, 7.673, 6.649], [0.529, 6.265, 7.748], [5.167, 7.959, 0.761], [1.701, 4.785, 10.029], [5.064, 5.324, 6.301], [5.434, 3.503, 2.355], [8.682, 2.284, 1.998], [4.058, 2.828, 7.576], [9.93, 3.481, 8.915], [4.082, 8.785, 3.73], [5.108, 0.148, 10.181], [5.056, 10.225, 5.725], [2.926, 10.402, 0.948], [2.295, 4.333, 5.251], [1.738, 1.458, 9.539], [8.286, 10.203, 6.771], [1.004, 7.105, 5.073], [5.79, 4.912, 8.776], [9.728, 0.937, 10.507], [1.807, 8.971, 9.251], [7.016, 7.941, 5.102], [3.979, 2.667, 10.549], [8.154, 5.166, 6.699]], "B": [[9.417, 1.368, 4.089], [9.019, 2.231, 6.551], [1.787, 8.799, 3.132], [8.892, 3.743, 4.339], [6.007, 0.62, 7.678], [0.829, 1.848, 1.324], [8.093, 4.84, 10.598], [6.888, 1.958, 0.518], [10.411, 7.741, 2.825]], "O": [[4.599, 3.637, 9.095], [8.927, 8.992, 7.938], [3.796, 4.039, 6.292], [3.662, 10.483, 6.675], [7.525, 6.883, 6.396], [8.404, 9.022, 5.486], [7.084, 7.166, 3.593], [8.444, 4.736, 5.045], [2.64, 4.592, 3.522], [10.658, 6.831, 3.787], [4.742, 9.659, 0.473], [2.316, 8.116, 4.264], [4.654, 10.593, 4.036], [8.047, 1.274, 0.317], [8.817, 3.74, 10.219], [10.682, 1.914, 9.342], [2.124, 9.163, 0.079], [2.81, 9.516, 2.585], [6.952, 2.834, 1.581], [8.503, 5.589, 0.859], [1.142, 3.035, 5.399], [10.722, 1.057, 4.0], [9.173, 3.58, 3.063], [1.192, 0.416, 6.042], [5.693, 1.78, 10.734], [1.446, 0.896, 0.545], [3.181, 8.341, 8.362], [2.275, 3.118, 10.066], [1.599, 10.604, 8.539], [1.43, 2.811, 2.045], [9.537, 6.047, 7.431], [2.349, 6.011, 8.92], [3.817, 0.939, 1.779], [1.549, 5.735, 6.07], [9.047, 3.356, 7.332], [0.344, 7.95, 8.971], [8.869, 7.641, 10.192], [6.551, 10.672, 6.565], [5.377, 1.735, 7.319], [6.855, 7.784, 0.943], [10.246, 1.779, 1.229], [4.703, 7.564, 2.565], [0.537, 8.8, 2.676], [6.958, 5.176, 9.936], [4.467, 6.923, 10.331], [3.933, 3.592, 1.325], [3.55, 0.957, 9.972], [0.151, 7.784, 6.421], [9.057, 2.411, 5.127], [2.607, 1.339, 4.092], [4.774, 6.174, 7.9], [6.166, 10.771, 8.837], [5.316, 8.59, 5.161], [5.019, 6.01, 4.752], [9.901, 10.097, 10.106], [6.482, 4.572, 7.142], [9.359, 7.784, 1.983], [5.011, 2.401, 3.621], [5.85, 5.133, 2.417], [8.468, 1.026, 3.246], [1.844, 5.177, 0.93], [2.564, 1.896, 7.733], [0.332, 4.749, 8.895], [8.974, 0.97, 6.987]], "Si": [[8.333, 7.21, 0.878], [4.022, 1.166, 3.337], [2.419, 4.125, 1.998], [1.22, 1.538, 4.866], [3.698, 6.945, 8.92], [2.317, 0.358, 7.179], [5.712, 6.402, 3.327], [9.717, 8.697, 9.38]]}}, "structure_relaxed_by_dft": {"cubic_cell_side_angstrom": 10.769, "positions_angstrom": {"Al": [[9.158, 7.65, 6.626], [0.54, 6.244, 7.729], [5.136, 7.935, 0.756], [1.69, 4.773, 10.002], [5.059, 5.3, 6.273], [5.427, 3.503, 2.339], [8.664, 2.297, 1.98], [4.038, 2.821, 7.559], [9.903, 3.458, 8.902], [4.068, 8.764, 3.719], [5.094, 0.149, 10.152], [5.053, 10.195, 5.7], [2.912, 10.379, 0.94], [2.283, 4.32, 5.243], [1.726, 1.443, 9.508], [8.273, 10.172, 6.756], [1.006, 7.093, 5.065], [5.774, 4.901, 8.76], [9.703, 0.909, 10.487], [1.797, 8.935, 9.23], [7.009, 7.925, 5.083], [3.959, 2.661, 10.524], [8.135, 5.146, 6.69]], "B": [[9.38, 1.365, 4.072], [8.995, 2.226, 6.535], [1.774, 8.807, 3.138], [8.879, 3.747, 4.322], [5.999, 0.623, 7.661], [0.832, 1.838, 1.328], [8.074, 4.821, 10.601], [6.872, 1.953, 0.498], [10.366, 7.752, 2.83]], "O": [[4.565, 3.642, 9.074], [8.899, 8.959, 7.922], [3.782, 4.024, 6.271], [3.659, 10.452, 6.65], [7.502, 6.862, 6.377], [8.398, 8.996, 5.469], [7.08, 7.144, 3.577], [8.431, 4.737, 5.034], [2.631, 4.588, 3.523], [10.624, 6.827, 3.78], [4.724, 9.633, 0.471], [2.313, 8.103, 4.261], [4.651, 10.567, 4.018], [8.024, 1.262, 0.293], [8.813, 3.726, 10.222], [10.649, 1.888, 9.314], [2.127, 9.115, 0.086], [2.802, 9.508, 2.58], [6.94, 2.833, 1.563], [8.474, 5.573, 0.897], [1.128, 3.023, 5.396], [10.689, 1.062, 3.975], [9.173, 3.579, 3.049], [1.18, 0.39, 6.012], [5.67, 1.788, 10.687], [1.437, 0.872, 0.549], [3.17, 8.322, 8.324], [2.252, 3.102, 10.051], [1.589, 10.565, 8.518], [1.431, 2.8, 2.051], [9.515, 6.031, 7.415], [2.334, 5.994, 8.883], [3.81, 0.949, 1.761], [1.545, 5.721, 6.063], [9.013, 3.349, 7.325], [0.346, 7.904, 8.95], [8.84, 7.587, 10.163], [6.542, 10.648, 6.539], [5.37, 1.743, 7.318], [6.823, 7.768, 0.934], [10.218, 1.778, 1.222], [4.69, 7.549, 2.55], [0.516, 8.823, 2.7], [6.936, 5.141, 9.931], [4.455, 6.889, 10.294], [3.917, 3.589, 1.325], [3.534, 0.948, 9.938], [0.159, 7.776, 6.409], [9.028, 2.403, 5.114], [2.61, 1.346, 4.085], [4.76, 6.158, 7.861], [6.159, 10.729, 8.815], [5.311, 8.562, 5.133], [5.012, 5.978, 4.723], [9.891, 10.041, 10.1], [6.467, 4.552, 7.129], [9.321, 7.812, 1.976], [5.011, 2.409, 3.611], [5.835, 5.135, 2.368], [8.429, 1.036, 3.221], [1.829, 5.172, 0.928], [2.547, 1.884, 7.708], [0.325, 4.729, 8.876], [8.96, 0.965, 6.975]], "Si": [[8.302, 7.195, 0.89], [4.022, 1.172, 3.321], [2.408, 4.121, 1.998], [1.214, 1.528, 4.849], [3.687, 6.924, 8.88], [2.306, 0.343, 7.153], [5.703, 6.389, 3.302], [9.688, 8.651, 9.359]]}}, "run_times": ["melt and quench on the learned potential PET-MAD-S 1.6 (with VASP's single points, to correct its pressure), 6 runs (96 to 104 atoms): 2,556 to 7,648 s each on 4 vCPUs (AMD EPYC, Intel Xeon).", "r²SCAN+rVV10 relaxation in VASP, 6 runs (96 to 104 atoms): 166 to 381 s each on 16 vCPUs (AMD EPYC, Intel Xeon).", "r²SCAN response to a field in VASP, 4 runs (101 to 104 atoms): 878 to 1,190 s each on 16 vCPUs (AMD EPYC).", "r²SCAN+rVV10 force constants in VASP, 4 runs (101 to 104 atoms): 358 to 610 s each on 16 vCPUs (AMD EPYC).", "r²SCAN+rVV10 elastic constants in VASP, 6 runs (96 to 104 atoms): 554 to 1,369 s each on 16 vCPUs (AMD EPYC, Intel Xeon).", "HSE06 levels in VASP, 4 runs (101 to 104 atoms): 95 to 158 s each on 16 vCPUs (AMD EPYC).", "r²SCAN optical spectrum in VASP, 4 runs (101 to 104 atoms): 267 to 649 s each on 16 vCPUs (AMD EPYC, Intel Xeon)."]}